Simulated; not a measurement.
{"formula": "Ba2CaWO6", "space_group": "Fm-3m", "property": "phonon spectrum", "method": {"name": "harmonic phonons by finite displacements in r²SCAN", "program": "Our DFT code for the forces and phonopy 4.13 for the interpolation, with our own scripts for the force constants and sums", "known_error": "In our tests of r²SCAN, 11 of 136 crystals with a measured structure had an imaginary mode, and in 7 crystals whose lowest mode was at 20i to 73i cm⁻¹, VASP's lay within 9 cm⁻¹ of it."}, "notes": ["The force constants are from frozen waves at 6 distinct wavevectors, on a superlattice that is at least 16 Å across.", "The LO–TO splitting is from Born charges and ε∞ found by perturbation theory in our DFT code with r²SCAN.", "The zone's boundary is listed only where a wave doubles the cell.", "The dispersion's lines are in the reciprocal axes of the conventional cell, and run from Γ up to the wave that doubles the primitive cell. A point with * is interpolated, which is least sure for the lowest branches, and can make a real mode imaginary. At ζ = 0 the longitudinal modes have their shift for that direction.", "A negative frequency is an imaginary one.", "The values leave out spin–orbit coupling.", "The remaining notes are on the crystal's structure and ground state.", "In a wide-gap oxide of Ti, V, Nb, Ta, Mo or W, the gap in r²SCAN is typically 0 to 15% below the measured edge of absorption, by our tests."], "caution": "Some of these results are doubtful; see the notes after them.", "structure": {"cell": {"a": 8.405}, "sites": [["Ba", "8c", 0.25, 0.25, 0.25], ["Ca", "4a", 0, 0, 0], ["W", "4b", 0.5, 0.5, 0.5], ["O", "24e", 0.2711, 0, 0]], "relaxed_in": "r²SCAN", "starting_structure": "a calculated one from the Materials Project"}, "values": {"has_imaginary_modes": true, "most_imaginary_frequency_cm-1": -76, "most_imaginary_at": "Γ", "highest_frequency_cm-1": 840, "optical_frequencies_at_gamma_cm-1": [-76, -76, -76, 92, 92, 92, 94, 94, 94, 188, 188, 188, 252, 252, 252, 305, 305, 305, 408, 408, 408, 592, 592, 592, 599, 599, 840], "frequencies_at_zone_boundary_cm-1": {"X": [-18, 71, 71, 71, 72, 72, 94, 94, 122, 130, 166, 166, 204, 204, 226, 252, 252, 253, 346, 346, 379, 379, 424, 439, 583, 583, 599, 603, 719, 830], "L": [70, 70, 73, 78, 78, 78, 100, 106, 106, 112, 112, 150, 164, 231, 231, 274, 274, 282, 302, 302, 393, 393, 398, 439, 574, 574, 615, 615, 744, 833]}, "dispersion_cm-1": {"(ζ, 0, 0)": {"ζ = 0": [-76, -76, -76, 0, 0, 0, 92, 92, 94, 94, 94, 131, 188, 188, 188, 252, 252, 301, 305, 305, 400, 408, 408, 408, 592, 592, 599, 599, 729, 840], "ζ = 1/2": [-55, 50, 50, 82, 82, 83, 90, 90, 96, 96, 96, 151, 203, 203, 209, 255, 255, 265, 320, 320, 397, 397, 412, 424, 588, 588, 601, 601, 728, 836], "ζ = 1": [-18, 71, 71, 71, 72, 72, 94, 94, 122, 130, 166, 166, 204, 204, 226, 252, 252, 253, 346, 346, 379, 379, 424, 439, 583, 583, 599, 603, 719, 830]}, "(ζ, ζ, 0)": {"ζ = 0": [-76, -76, -76, 0, 0, 0, 92, 92, 94, 94, 94, 131, 188, 188, 188, 252, 252, 301, 305, 305, 400, 408, 408, 408, 592, 592, 599, 599, 729, 840], "ζ = 1/2": [63, 66, 72, 80, 82, 84, 98, 101, 104, 113, 113, 145, 186, 219, 232, 259, 270, 282, 302, 334, 370, 394, 426, 426, 574, 588, 602, 615, 735, 833], "ζ = 1": [-18, 71, 71, 71, 72, 72, 94, 94, 122, 130, 166, 166, 204, 204, 226, 252, 252, 253, 346, 346, 379, 379, 424, 439, 583, 583, 599, 603, 719, 830]}, "(ζ, ζ, ζ)": {"ζ = 0": [-76, -76, -76, 0, 0, 0, 92, 92, 94, 94, 94, 131, 188, 188, 188, 252, 252, 301, 305, 305, 400, 408, 408, 408, 592, 592, 599, 599, 729, 840], "ζ = 1/4*": [-24, 44, 44, 55, 55, 78, 88, 88, 89, 104, 104, 129, 179, 212, 212, 266, 266, 293, 300, 300, 397, 401, 401, 426, 587, 587, 604, 604, 733, 837], "ζ = 1/2": [70, 70, 73, 78, 78, 78, 100, 106, 106, 112, 112, 150, 164, 231, 231, 274, 274, 282, 302, 302, 393, 393, 398, 439, 574, 574, 615, 615, 744, 833]}}, "density_of_states": {"bin_width_cm-1": 50, "percent_of_modes": [2, 22, 14, 4, 7, 10, 6, 7, 7, 0, 0, 8, 6, 0, 3, 0, 3], "percent_imaginary": 0.9}, "mean_frequency_cm-1": null, "zero_point_energy_meV_per_atom": null, "vibrational_entropy_J_per_K_mol_atoms": null, "isochoric_heat_capacity_J_per_K_mol_atoms": null}, "measured": ["The measured highest Raman-active phonon that isn't an LO mode is 834 cm⁻¹, by Raman spectroscopy, on a polycrystal, for the crystal whose published structure has space group I4/m (Andrews et al., Dalton Transactions, 2015).", "A measured frequency includes anharmonicity, which a harmonic one leaves out, and a mode that the measurement doesn't see can lie higher.", "Measured: highest zone-centre phonon 838 cm⁻¹ (powder, Raman)."], "ground_state": {"method": "r²SCAN", "program": "our DFT code", "energy_above_hull_meV_per_atom": 0, "magnetic_order": "none"}, "notes_on_the_results": {"notes": ["There are imaginary modes at 3 of the 6 wavevectors that were calculated. The lowest calculated mode is 76i cm⁻¹ at Γ. It has 100% of its kinetic energy on O. O moves furthest. So the crystal would distort at 0 K, unless zero-point motion prevents it. Heat can make such a structure stable, which harmonic phonons can't show.", "The optical frequencies at Γ are without the shift of the longitudinal modes, which takes none above the highest.", "The sums over the modes don't count as values, since they need every mode to be real. With every imaginary mode, which is 0.9% of all, taken as a real one of the same size, the sums over the zone give a mean frequency of 291 cm⁻¹, a zero-point energy of 54.2 meV per atom, and at 298 K an entropy of 27.0 and a heat capacity of 20.4 J/(K·mol of atoms). The lowest gap in the spectrum runs from 232 to 252 cm⁻¹."]}, "run_times": {"this_property": ["Our DFT code, r²SCAN single point, 5 runs (10 atoms, 128 k-points): 7 to 20 s each on 4 vCPUs (AMD EPYC), summing to 87 s.", "Our DFT code, r²SCAN single point, 20 runs: from 11 s (20 atoms, 64 k-points) to 32 s (40 atoms, 32 k-points) on 16 vCPUs (AMD EPYC), summing to 7.6 min.", "Our DFT code, r²SCAN DFPT permittivity and Born charges with their ground state (10 atoms, 4×4×4 k-mesh, further k-points of its own for the field's response): 13 s on 4 vCPUs (AMD EPYC).", "phonopy, phonon spectrum and thermal properties from given force constants (10 atoms): 2 s on 4 vCPUs (AMD EPYC).", "phonopy, phonon density of states from given force constants (10 atoms): 2 s on 4 vCPUs (AMD EPYC).", "phonopy, phonon dispersion from given force constants (10 atoms): 2 s on 4 vCPUs (AMD EPYC).", "Together these used 2.1 vCPU-hours."]}}